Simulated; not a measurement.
{"material": "NbCr₂ on AlGaAs₂(001)", "family": "metallic compounds on III–V and II–VI semiconductors", "design": {"semiconductor": "AlGaAs2", "face": "(001)", "contact": "NbCr2"}, "name": "NbCr₂ on AlGaAs₂(001)", "semiconductor": "AlGaAs2", "semiconductor_face": "(001)", "contact": "NbCr2", "contact_structure": "relaxed from COD 1524739", "contact_space_group": "Fd-3m", "spin": "none, so any magnetic order is left out", "terminating_element": null, "segregated_element": null, "method": "Periodic cells of alternating semiconductor and contact, each with two interfaces and its own orientation of the contact, which takes the strain. The learned potential PET-MAD chose each cell's endings and arrangement. Our DFT code then relaxed all but the semiconductor's middle in r²SCAN (PAW, 480 eV). A barrier joins r²SCAN's Fermi level to the bulk's HSE06 band edges through the electrostatic potential in that middle, with spin–orbit coupling in the valence edge. It and the interface energy are means of the cell's two interfaces. The interface energy is against the bulk semiconductor and the strained contact, whose strain energy is the learned potential's, at the chemical potentials given, which are in the middle of any range that is left free, and against the pure element for any added atoms. That with no reservoir has each cell at the potentials that favour it least, of those that the two crystals allow with the difference between the two mixed elements held as given. A relaxation has settled once its forces are under 0.12 eV/Å and the next step promises under 0.03 eV, or once they are under 0.35 eV/Å and two steps have gained under 0.03 eV.", "check_against_measurements": {"summary": "This method failed its comparison with measurements on such contacts. Against 47 published barriers of cleanly laid contacts on III–V crystals, nearly all pure metals and two on an antimony-covered face, it was 0.30 eV off (root mean square), and 0.19 eV too low on average. The difference between two contacts on one crystal was 0.22 eV off, which is worse than the 0.17 eV of predicting none, though the difference between two semiconductors under one metal did beat that. These compounds, the ordered alloys and interface energies are unchecked. So these values are this method's, and aren't known to be a real contact's.", "properties": {}}, "notes": ["arsenic's chemical potential is against its layers as r²SCAN relaxed them, which lie much further apart than in grey arsenic", "every interface is clean and at 0 K; the search lets the outer 3 to 4 Å of each crystal mix, which for a reactive metal can take up most or all of the contact, as that may be only 11 Å thick", "the search is short and can miss the lowest arrangement, and the barriers have no image lowering or band bending", "the k-mesh is shifted to leave out the zone's centre, so states at a band's very edge aren't sampled; a negative barrier means that the Fermi level lies in the band, and its size is rough", "VASP supplied the band edges' small steps from the k-mesh to the true extrema, and the spin–orbit shift", "the two mixed elements' chemical potentials differ as the energies of formation of AlAs and GaAs do, or as nearly as the contact allows", "AlGaAs₂ is an ordered crystal, which stands for the alloy with equal parts", "a parent compound's calculated gap is 0.2 to 0.4 eV too narrow, so this crystal's is probably narrower than the real alloy's"], "caution": "Some of these results are doubtful; see the notes after them.", "electron_barrier_eV": 0.84, "hole_barrier_eV": 0.9, "hse06_band_gap_eV": 1.74, "interface_energy_J_per_m2": 0.83, "interface_energy_with_no_reservoir_J_per_m2": 1.1, "values_are": "means over the cells", "cells_without_a_result": 0, "barrier_standard_error_eV": 0.1, "barrier_standard_error_is": "from the 0.14 eV by which such a contact's cells usually scatter", "chemical_potentials_against_the_elements_eV": {"Al": -0.79, "Ga": -0.45, "As": -0.45, "Nb": -0.04, "Cr": -0.02}, "cells": [{"contact_face": "(110)", "contact_strains_percent": [0.6, -5.2], "area_angstrom2": 96.7, "formula": "Al24As55Cr65Ga24Nb37", "electron_barrier_eV": 0.81, "hole_barrier_eV": 0.93, "interface_energy_J_per_m2": 0.8, "rough_electron_barriers_at_the_semiconductors_upper_and_lower_faces_from_the_field_in_its_middle_eV": [0.7, 0.92], "k_mesh": [4, 2, 1], "largest_force_eV_per_angstrom": 0.102, "relaxation_settled": true, "thickest_mixed_layer_angstrom": 1.2, "contact_atoms": 102, "contact_atoms_over_3.6_angstrom_from_the_semiconductors": 64, "structure_from_the_learned_potential": {"lattice_angstrom": [[8.029, 0.0, 0.0], [0.0, 12.044, 0.0], [0.104, 0.863, 38.11]], "species": ["Nb", "Nb", "Cr", "Cr", "Cr", "Cr", "Nb", "Cr", "Cr", "Nb", "Nb", "Nb", "Cr", "Cr", "Cr", "Cr", "Cr", "Cr", "As", "Nb", "Nb", "Cr", "Nb", "Nb", "Nb", "Nb", "Cr", "Cr", "Cr", "Cr", "As", "As", "As", "As", "As", "As", "Al", "Al", "Al", "Al", "Al", "Al", "As", "As", "As", "As", "As", "As", "Ga", "Ga", "Ga", "Ga", "Ga", "Ga", "As", "As", "As", "As", "As", "As", "Al", "Al", "Al", "Al", "Al", "Al", "As", "As", "As", "As", "As", "As", "Ga", "Ga", "Ga", "Ga", "Ga", "Ga", "As", "As", "As", "As", "As", "As", "Al", "Al", "Al", "Al", "Al", "Al", "As", "As", "As", "As", "As", "As", "Ga", "Ga", "Ga", "Ga", "Ga", "Ga", "As", "As", "As", "As", "As", "As", "Al", "Al", "Al", "Al", "Al", "Al", "As", "As", "As", "As", "As", "As", "Ga", "Ga", "Ga", "Ga", "Ga", "Ga", "Nb", "As", "As", "As", "As", "As", "As", "Cr", "Cr", "Nb", "Nb", "Cr", "Cr", "Nb", "Nb", "Nb", "Cr", "Nb", "Cr", "Cr", "Cr", "Cr", "Cr", "Cr", "Cr", "Nb", "Nb", "Nb", "Nb", "Cr", "Nb", "Cr", "Cr", "Cr", "Cr", "Nb", "Cr", "Cr", "Cr", "Cr", "Cr", "Cr", "Cr", "Nb", "Nb", "Nb", "Cr", "Cr", "Cr", "Nb", "Nb", "Nb", "Cr", "Cr", "Cr", "Cr", "Cr", "Cr", "Cr", "Cr", "Cr", "Nb", "Nb", "Nb", "Cr", "Cr", "Cr", "Nb", "Nb", "Nb", "Cr", "Cr", "Cr", "Cr", "Cr", "Cr", "Cr", "Cr", "Cr"], "cartesian_positions_angstrom": [[7.256, 2.547, -15.206], [7.251, 5.54, -15.202], [4.558, 2.007, -15.168], [3.232, 4.018, -15.162], [7.244, 10.073, -15.142], [1.891, 6.042, -15.153], [4.556, 9.533, -15.16], [5.912, 0.024, -15.143], [0.54, 8.056, -15.13], [4.55, 6.544, -15.163], [1.882, 10.579, -15.069], [1.885, 1.495, -15.077], [3.898, 12.051, -13.923], [6.574, 8.048, -13.914], [5.125, 4.051, -13.899], [7.931, 0.019, -13.88], [2.51, 8.018, -13.879], [1.379, 4.059, -13.869], [7.268, 4.061, -12.958], [5.865, 10.499, -12.707], [5.985, 1.66, -12.698], [4.51, 8.026, -12.708], [0.453, 6.522, -12.683], [0.576, 9.57, -12.646], [3.228, 2.452, -12.654], [3.238, 5.555, -12.654], [0.591, 2.023, -12.6], [3.21, 10.072, -12.591], [5.856, 6.025, -12.596], [1.882, 12.058, -12.282], [4.202, 0.103, -11.481], [7.613, 12.031, -11.407], [6.607, 8.146, -11.404], [2.426, 7.993, -11.369], [4.99, 3.96, -11.32], [1.541, 3.966, -11.266], [2.105, 10.514, -10.072], [1.906, 1.546, -10.06], [5.98, 6.009, -10.029], [5.977, 1.955, -9.916], [6.139, 10.199, -9.889], [2.002, 5.991, -9.819], [4.056, 10.079, -8.553], [3.915, 1.965, -8.541], [0.146, 10.065, -8.531], [8.009, 1.992, -8.518], [7.961, 6.021, -8.528], [4.048, 6.033, -8.49], [0.017, 8.056, -7.112], [3.998, 3.975, -7.109], [4.009, 8.079, -7.104], [0.009, 3.995, -7.094], [4.017, 12.045, -7.071], [8.034, 12.049, -7.067], [6.025, -0.003, -5.658], [6.017, 4.004, -5.686], [6.029, 8.042, -5.689], [2.012, -0.0, -5.652], [2.009, 4.018, -5.668], [2.011, 8.028, -5.673], [6.022, 10.037, -4.256], [6.022, 2.007, -4.256], [6.022, 6.022, -4.256], [2.007, 10.037, -4.256], [2.007, 2.007, -4.256], [2.007, 6.022, -4.256], [0.0, 10.037, -2.844], [0.0, 2.007, -2.844], [0.0, 6.022, -2.844], [4.015, 10.037, -2.844], [4.015, 2.007, -2.844], [4.015, 6.022, -2.844], [0.0, 0.0, -1.422], [8.029, 4.015, -1.422], [8.029, 8.029, -1.422], [4.015, 12.044, -1.422], [4.015, 4.015, -1.422], [4.015, 8.029, -1.422], [6.022, 0.0, 0.0], [6.022, 4.015, 0.0], [6.022, 8.029, 0.0], [2.007, 0.0, 0.0], [2.007, 4.015, 0.0], [2.007, 8.029, 0.0], [6.022, 10.037, 1.411], [6.022, 2.007, 1.411], [6.022, 6.022, 1.411], [2.007, 10.037, 1.411], [2.007, 2.007, 1.411], [2.007, 6.022, 1.411], [0.0, 10.037, 2.822], [0.0, 2.007, 2.822], [0.0, 6.022, 2.822], [4.015, 10.037, 2.822], [4.015, 2.007, 2.822], [4.015, 6.022, 2.822], [0.0, 0.0, 4.245], [8.029, 4.015, 4.245], [8.029, 8.029, 4.245], [4.015, 12.044, 4.245], [4.015, 4.015, 4.245], [4.015, 8.029, 4.245], [6.035, -0.04, 5.694], [6.019, 4.102, 5.642], [6.016, 7.967, 5.664], [2.026, -0.018, 5.696], [1.994, 4.037, 5.688], [2.003, 8.007, 5.708], [6.026, 2.076, 6.937], [2.03, 2.015, 7.054], [6.139, 9.932, 7.067], [2.085, 10.018, 7.108], [1.904, 6.011, 7.16], [5.901, 6.03, 7.177], [7.999, 2.121, 8.371], [4.14, 9.826, 8.489], [4.065, 2.097, 8.438], [0.119, 9.904, 8.577], [3.864, 5.861, 8.619], [7.905, 6.16, 8.625], [4.7, 11.952, 9.426], [7.43, 12.019, 9.452], [7.558, 4.123, 9.942], [4.256, 7.829, 10.077], [3.698, 3.927, 10.305], [0.354, 8.021, 10.318], [5.975, 1.965, 10.572], [1.272, 4.83, 11.687], [6.436, 8.94, 11.724], [2.74, 9.117, 11.738], [5.541, 5.068, 11.738], [3.879, 0.707, 11.755], [0.113, 0.91, 11.758], [4.652, 2.894, 12.743], [1.946, 6.93, 12.83], [4.578, 7.391, 12.863], [7.344, 3.34, 12.852], [0.617, 8.906, 12.893], [3.36, 4.885, 12.894], [2.055, 2.399, 12.923], [1.938, 11.386, 12.972], [7.378, 6.46, 12.975], [7.324, 10.89, 13.013], [4.675, 10.461, 13.05], [6.01, 0.849, 13.06], [1.328, 4.892, 14.168], [5.354, 4.885, 14.184], [2.648, 8.904, 14.214], [6.656, 8.887, 14.219], [3.997, 0.901, 14.242], [0.0, 0.902, 14.254], [3.332, 6.387, 15.388], [3.347, 3.401, 15.385], [0.659, 7.415, 15.412], [6.02, 2.397, 15.415], [7.351, 4.893, 15.402], [0.649, 10.399, 15.45], [0.672, 2.903, 15.416], [5.999, 6.903, 15.421], [4.654, 8.895, 15.443], [1.999, 0.879, 15.443], [6.0, 11.426, 15.488], [3.31, 10.905, 15.471], [8.025, 0.885, 16.72], [2.662, 8.899, 16.716], [5.347, 4.903, 16.687], [3.993, 0.881, 16.715], [6.669, 8.903, 16.72], [1.325, 4.89, 16.681], [7.341, 3.397, 17.93], [1.98, 11.421, 17.962], [4.658, 7.401, 17.936], [4.669, 2.892, 17.931], [7.344, 10.916, 17.967], [1.992, 6.897, 17.927], [2.008, 2.388, 17.94], [4.673, 10.408, 17.968], [7.357, 6.397, 17.932], [6.009, 0.887, 17.953], [0.652, 8.907, 17.954], [3.332, 4.891, 17.926], [3.998, 0.878, 19.207], [6.675, 8.907, 19.206], [1.326, 4.895, 19.178], [8.018, 0.885, 19.209], [2.66, 8.908, 19.204], [5.338, 4.891, 19.183], [3.317, 3.383, 20.454], [5.998, 11.423, 20.458], [0.649, 7.413, 20.441], [0.661, 2.888, 20.453], [3.32, 10.917, 20.473], [6.003, 6.901, 20.439], [6.017, 2.384, 20.439], [0.665, 10.422, 20.478], [3.336, 6.393, 20.44], [1.991, 0.881, 20.477], [4.663, 8.904, 20.456], [7.349, 4.898, 20.432], [8.015, 0.887, 21.706], [2.646, 8.91, 21.706], [5.329, 4.889, 21.677], [4.0, 0.875, 21.697], [6.679, 8.915, 21.697], [1.34, 4.889, 21.69]]}, "structure_relaxed_in_r2scan": {"lattice_angstrom": [[8.029, 0.0, 0.0], [0.0, 12.044, 0.0], [0.103, 0.914, 38.128]], "species": ["Nb", "Nb", "Cr", "Cr", "Cr", "Cr", "Nb", "Cr", "Cr", "Nb", "Nb", "Nb", "Cr", "Cr", "Cr", "Cr", "Cr", "Cr", "As", "Nb", "Nb", "Cr", "Nb", "Nb", "Nb", "Nb", "Cr", "Cr", "Cr", "Cr", "As", "As", "As", "As", "As", "As", "Al", "Al", "Al", "Al", "Al", "Al", "As", "As", "As", "As", "As", "As", "Ga", "Ga", "Ga", "Ga", "Ga", "Ga", "As", "As", "As", "As", "As", "As", "Al", "Al", "Al", "Al", "Al", "Al", "As", "As", "As", "As", "As", "As", "Ga", "Ga", "Ga", "Ga", "Ga", "Ga", "As", "As", "As", "As", "As", "As", "Al", "Al", "Al", "Al", "Al", "Al", "As", "As", "As", "As", "As", "As", "Ga", "Ga", "Ga", "Ga", "Ga", "Ga", "As", "As", "As", "As", "As", "As", "Al", "Al", "Al", "Al", "Al", "Al", "As", "As", "As", "As", "As", "As", "Ga", "Ga", "Ga", "Ga", "Ga", "Ga", "Nb", "As", "As", "As", "As", "As", "As", "Cr", "Cr", "Nb", "Nb", "Cr", "Cr", "Nb", "Nb", "Nb", "Cr", "Nb", "Cr", "Cr", "Cr", "Cr", "Cr", "Cr", "Cr", "Nb", "Nb", "Nb", "Nb", "Cr", "Nb", "Cr", "Cr", "Cr", "Cr", "Nb", "Cr", "Cr", "Cr", "Cr", "Cr", "Cr", "Cr", "Nb", "Nb", "Nb", "Cr", "Cr", "Cr", "Nb", "Nb", "Nb", "Cr", "Cr", "Cr", "Cr", "Cr", "Cr", "Cr", "Cr", "Cr", "Nb", "Nb", "Nb", "Cr", "Cr", "Cr", "Nb", "Nb", "Nb", "Cr", "Cr", "Cr", "Cr", "Cr", "Cr", "Cr", "Cr", "Cr"], "cartesian_positions_angstrom": [[7.275, 2.579, -15.215], [7.258, 5.549, -15.202], [4.582, 1.993, -15.163], [3.244, 3.997, -15.179], [7.253, 10.09, -15.153], [1.905, 6.034, -15.154], [4.556, 9.517, -15.166], [5.917, 0.039, -15.191], [0.543, 8.059, -15.137], [4.575, 6.529, -15.146], [1.9, 10.571, -15.025], [1.882, 1.473, -15.041], [3.902, 12.015, -13.902], [6.616, 8.045, -13.922], [5.113, 4.077, -13.908], [7.948, 0.024, -13.875], [2.556, 8.006, -13.864], [1.357, 4.099, -13.88], [7.261, 4.069, -12.908], [5.91, 10.509, -12.785], [5.986, 1.676, -12.734], [4.524, 7.972, -12.825], [0.475, 6.568, -12.696], [0.624, 9.611, -12.634], [3.216, 2.402, -12.657], [3.208, 5.491, -12.697], [0.562, 2.012, -12.71], [3.228, 10.092, -12.591], [5.876, 6.026, -12.591], [1.925, 12.036, -12.188], [4.275, 0.102, -11.448], [7.627, 12.044, -11.395], [6.634, 8.161, -11.383], [2.486, 7.99, -11.338], [4.985, 3.949, -11.288], [1.558, 3.899, -11.22], [2.04, 10.493, -10.058], [1.941, 1.561, -10.055], [5.968, 6.05, -10.027], [6.005, 1.963, -9.931], [6.057, 10.151, -9.928], [1.975, 5.996, -9.88], [4.004, 10.065, -8.546], [3.952, 1.972, -8.53], [0.065, 10.064, -8.533], [8.034, 1.995, -8.516], [7.962, 6.03, -8.534], [4.016, 6.028, -8.508], [-0.007, 8.054, -7.11], [4.008, 3.982, -7.106], [3.989, 8.06, -7.105], [0.012, 4.006, -7.103], [4.025, 12.046, -7.075], [8.022, 12.047, -7.074], [6.023, -0.003, -5.652], [6.023, 4.008, -5.683], [6.01, 8.038, -5.685], [2.009, 0.0, -5.661], [2.01, 4.019, -5.671], [1.993, 8.029, -5.673], [6.022, 10.037, -4.256], [6.022, 2.007, -4.256], [6.022, 6.022, -4.256], [2.007, 10.037, -4.256], [2.007, 2.007, -4.256], [2.007, 6.022, -4.256], [0.0, 10.037, -2.844], [0.0, 2.007, -2.844], [0.0, 6.022, -2.844], [4.015, 10.037, -2.844], [4.015, 2.007, -2.844], [4.015, 6.022, -2.844], [0.0, 0.0, -1.422], [8.029, 4.015, -1.422], [8.029, 8.029, -1.422], [4.015, 12.044, -1.422], [4.015, 4.015, -1.422], [4.015, 8.029, -1.422], [6.022, 0.0, 0.0], [6.022, 4.015, 0.0], [6.022, 8.029, 0.0], [2.007, 0.0, 0.0], [2.007, 4.015, 0.0], [2.007, 8.029, 0.0], [6.022, 10.037, 1.411], [6.022, 2.007, 1.411], [6.022, 6.022, 1.411], [2.007, 10.037, 1.411], [2.007, 2.007, 1.411], [2.007, 6.022, 1.411], [0.0, 10.037, 2.822], [0.0, 2.007, 2.822], [0.0, 6.022, 2.822], [4.015, 10.037, 2.822], [4.015, 2.007, 2.822], [4.015, 6.022, 2.822], [0.0, 0.0, 4.245], [8.029, 4.015, 4.245], [8.029, 8.029, 4.245], [4.015, 12.044, 4.245], [4.015, 4.015, 4.245], [4.015, 8.029, 4.245], [6.033, -0.092, 5.682], [6.019, 4.069, 5.628], [6.014, 7.949, 5.655], [2.023, -0.053, 5.687], [1.993, 4.005, 5.674], [2.003, 7.982, 5.703], [6.034, 2.027, 6.918], [2.024, 1.98, 7.058], [6.131, 9.887, 7.109], [2.072, 9.987, 7.132], [1.906, 5.965, 7.164], [5.905, 5.994, 7.162], [7.995, 2.028, 8.354], [4.115, 9.748, 8.527], [4.072, 1.986, 8.39], [0.116, 9.803, 8.614], [3.884, 5.781, 8.605], [7.899, 6.066, 8.608], [4.679, 11.875, 9.462], [7.431, 11.92, 9.493], [7.467, 4.035, 9.903], [4.204, 7.708, 10.13], [3.876, 3.821, 10.288], [0.368, 7.834, 10.406], [6.005, 1.88, 10.562], [1.232, 4.864, 11.658], [6.491, 9.056, 11.712], [2.739, 9.278, 11.725], [5.538, 5.269, 11.75], [3.862, 0.785, 11.766], [0.132, 0.985, 11.764], [4.674, 2.985, 12.717], [1.934, 7.005, 12.663], [4.55, 7.5, 12.842], [7.297, 3.376, 12.786], [0.66, 8.97, 12.969], [3.334, 4.974, 12.876], [2.043, 2.496, 12.961], [1.931, 11.48, 13.004], [7.394, 6.544, 13.045], [7.309, 10.978, 13.054], [4.701, 10.552, 13.08], [5.996, 0.951, 13.102], [1.342, 5.001, 14.141], [5.373, 4.963, 14.194], [2.642, 8.974, 14.206], [6.651, 8.982, 14.224], [3.978, 1.0, 14.27], [0.011, 1.004, 14.27], [3.322, 6.475, 15.34], [3.355, 3.487, 15.37], [0.672, 7.493, 15.407], [6.007, 2.464, 15.405], [7.362, 4.948, 15.401], [0.649, 10.48, 15.464], [0.663, 2.972, 15.405], [5.989, 6.98, 15.413], [4.644, 8.985, 15.44], [1.998, 0.956, 15.466], [6.012, 11.496, 15.509], [3.319, 10.992, 15.487], [8.018, 0.949, 16.726], [2.67, 8.977, 16.701], [5.345, 4.989, 16.67], [4.001, 0.951, 16.719], [6.684, 8.961, 16.716], [1.337, 4.946, 16.648], [7.357, 3.463, 17.913], [1.99, 11.484, 17.968], [4.656, 7.449, 17.919], [4.676, 2.954, 17.933], [7.351, 10.978, 17.986], [2.002, 6.956, 17.924], [2.013, 2.445, 17.938], [4.668, 10.455, 17.975], [7.362, 6.457, 17.922], [6.013, 0.951, 17.97], [0.66, 8.966, 17.96], [3.336, 4.952, 17.924], [4.007, 0.925, 19.221], [6.68, 8.958, 19.213], [1.334, 4.955, 19.175], [8.026, 0.95, 19.221], [2.66, 8.962, 19.207], [5.342, 4.946, 19.182], [3.327, 3.411, 20.472], [6.001, 11.465, 20.479], [0.658, 7.48, 20.446], [0.668, 2.943, 20.458], [3.32, 10.958, 20.488], [6.009, 6.947, 20.447], [6.021, 2.446, 20.445], [0.671, 10.487, 20.499], [3.328, 6.427, 20.453], [2.003, 0.93, 20.5], [4.664, 8.946, 20.459], [7.357, 4.952, 20.428], [8.02, 0.949, 21.732], [2.647, 8.944, 21.734], [5.331, 4.94, 21.698], [4.004, 0.922, 21.73], [6.678, 8.967, 21.715], [1.346, 4.934, 21.697]]}}, {"contact_face": "(111)", "contact_strains_percent": [-1.5, -5.2], "area_angstrom2": 96.7, "formula": "Al24As55Cr60Ga24Nb35", "electron_barrier_eV": 0.87, "hole_barrier_eV": 0.87, "interface_energy_J_per_m2": 0.85, "rough_electron_barriers_at_the_semiconductors_upper_and_lower_faces_from_the_field_in_its_middle_eV": [0.71, 1.03], "k_mesh": [4, 2, 1], "largest_force_eV_per_angstrom": 0.088, "relaxation_settled": true, "thickest_mixed_layer_angstrom": 0.3, "contact_atoms": 95, "contact_atoms_over_3.6_angstrom_from_the_semiconductors": 57, "structure_from_the_learned_potential": {"lattice_angstrom": [[-8.029, 0.0, 0.0], [-4.015, -12.044, 0.0], [-3.588, -3.178, 37.31]], "species": ["Cr", "Cr", "Cr", "Cr", "Cr", "Cr", "Cr", "Cr", "Cr", "Cr", "Cr", "Cr", "Cr", "Cr", "Cr", "Nb", "Nb", "Nb", "Nb", "Nb", "Cr", "Cr", "Cr", "Cr", "As", "Nb", "Cr", "Nb", "Nb", "Nb", "As", "As", "As", "As", "As", "Al", "Al", "Al", "Al", "Al", "Al", "As", "As", "As", "As", "As", "As", "Ga", "Ga", "Ga", "Ga", "Ga", "Ga", "As", "As", "As", "As", "As", "As", "Al", "Al", "Al", "Al", "Al", "Al", "As", "As", "As", "As", "As", "As", "Ga", "Ga", "Ga", "Ga", "Ga", "Ga", "As", "As", "As", "As", "As", "As", "Al", "Al", "Al", "Al", "Al", "Al", "As", "As", "As", "As", "As", "As", "Ga", "Ga", "Ga", "Ga", "Ga", "Ga", "As", "As", "As", "As", "As", "As", "Al", "Al", "Al", "Al", "Al", "Al", "As", "As", "As", "As", "As", "As", "Ga", "Ga", "Ga", "Ga", "Ga", "Ga", "Nb", "As", "As", "As", "As", "As", "As", "As", "Nb", "Nb", "Nb", "Nb", "Nb", "Cr", "Cr", "Cr", "Cr", "Cr", "Cr", "Cr", "Cr", "Cr", "Cr", "Cr", "Cr", "Cr", "Cr", "Cr", "Nb", "Nb", "Nb", "Nb", "Nb", "Cr", "Cr", "Cr", "Cr", "Cr", "Nb", "Nb", "Nb", "Nb", "Nb", "Cr", "Cr", "Cr", "Cr", "Cr", "Cr", "Cr", "Cr", "Cr", "Cr", "Cr", "Cr", "Cr", "Cr", "Cr", "Nb", "Nb", "Nb", "Nb", "Nb", "Cr", "Cr", "Cr", "Cr", "Cr", "Nb", "Nb", "Nb", "Nb", "Nb"], "cartesian_positions_angstrom": [[-3.51, -2.812, -14.975], [-3.51, -5.216, -14.978], [-1.44, -1.592, -14.882], [-9.47, -6.432, -14.895], [-7.454, -10.041, -14.854], [-3.439, -10.025, -14.851], [-3.451, -7.617, -14.858], [-3.449, -0.408, -14.846], [-5.456, -8.806, -14.835], [-9.467, -11.257, -14.826], [-7.455, -0.415, -14.829], [-7.46, -7.606, -14.839], [-5.557, -4.011, -14.831], [-7.478, -5.196, -14.797], [-7.476, -2.832, -14.79], [-1.535, -4.013, -13.539], [-5.411, -11.242, -13.302], [-9.424, -8.818, -13.307], [-5.46, -6.344, -13.255], [-5.457, -1.675, -13.247], [-2.879, -6.262, -12.868], [-2.872, -1.755, -12.86], [-6.85, -8.974, -12.785], [-10.867, -11.086, -12.779], [-4.156, -4.012, -12.708], [-4.125, -8.768, -12.348], [-6.771, -4.01, -12.363], [-8.138, -11.291, -12.339], [-8.148, -1.656, -12.313], [-8.152, -6.364, -12.318], [-8.956, -4.006, -11.084], [-10.143, -7.628, -11.018], [-2.108, -0.383, -11.011], [-6.167, -7.649, -10.966], [-6.165, -0.364, -10.962], [-10.165, -9.994, -10.245], [-6.144, -10.058, -10.245], [-6.099, -2.648, -10.079], [-6.104, -5.369, -10.076], [-9.874, -5.751, -9.511], [-1.845, -2.261, -9.509], [-4.108, -10.026, -8.71], [-8.123, -10.038, -8.714], [-4.077, -2.162, -8.558], [-4.078, -5.858, -8.561], [-7.826, -5.947, -8.308], [-7.823, -2.075, -8.309], [-4.056, -8.012, -7.241], [-4.054, -0.008, -7.242], [-8.017, -8.098, -7.127], [-4.001, -11.97, -7.126], [-4.029, -4.011, -7.0], [-8.01, -4.011, -6.875], [-10.07, -8.033, -5.742], [-2.035, -4.015, -5.592], [-6.005, -8.049, -5.702], [-5.983, -4.015, -5.559], [-10.018, -12.024, -5.703], [-6.054, -12.04, -5.742], [-10.037, -10.037, -4.256], [-2.007, -6.022, -4.256], [-6.022, -10.037, -4.256], [-6.022, -6.022, -4.256], [-6.022, -2.007, -4.256], [-2.007, -2.007, -4.256], [-8.029, -10.037, -2.844], [-8.029, -6.022, -2.844], [-4.015, -10.037, -2.844], [-4.015, -6.022, -2.844], [-4.015, -2.007, -2.844], [-8.029, -2.007, -2.844], [-8.029, -8.029, -1.422], [-8.029, -4.015, -1.422], [-4.015, -8.029, -1.422], [-4.015, -4.015, -1.422], [-8.029, -12.044, -1.422], [0.0, 0.0, -1.422], [-10.037, -8.029, 0.0], [-2.007, -4.015, 0.0], [-6.022, -8.029, 0.0], [-6.022, -4.015, 0.0], [-10.037, -12.044, 0.0], [-6.022, -12.044, 0.0], [-10.037, -10.037, 1.411], [-2.007, -6.022, 1.411], [-6.022, -10.037, 1.411], [-6.022, -6.022, 1.411], [-6.022, -2.007, 1.411], [-2.007, -2.007, 1.411], [-8.029, -10.037, 2.822], [-8.029, -6.022, 2.822], [-4.015, -10.037, 2.822], [-4.015, -6.022, 2.822], [-4.015, -2.007, 2.822], [-8.029, -2.007, 2.822], [-8.029, -8.029, 4.245], [-8.029, -4.015, 4.245], [-4.015, -8.029, 4.245], [-4.015, -4.015, 4.245], [-8.029, -12.044, 4.245], [0.0, 0.0, 4.245], [-10.038, -8.058, 5.668], [-2.011, -4.003, 5.674], [-6.018, -8.086, 5.669], [-6.011, -4.029, 5.69], [-10.031, -12.014, 5.669], [-6.036, -12.034, 5.706], [-10.016, -6.035, 7.023], [-5.999, -1.972, 7.048], [-5.992, -6.092, 7.053], [-2.084, -2.007, 7.095], [-10.042, -10.034, 7.121], [-6.08, -10.042, 7.156], [-8.044, -1.906, 8.456], [-8.026, -6.017, 8.419], [-3.954, -6.123, 8.472], [-4.06, -2.025, 8.565], [-8.088, -9.976, 8.611], [-4.028, -10.064, 8.603], [-7.45, -3.934, 9.598], [-4.563, -4.143, 9.807], [-7.868, -0.017, 10.032], [-3.883, -8.045, 10.036], [-7.968, -12.025, 10.047], [-7.995, -7.897, 10.067], [-6.278, -4.677, 11.797], [-10.248, -7.396, 11.988], [-10.279, -11.664, 12.0], [-1.287, -0.337, 12.045], [-8.918, -4.563, 12.073], [-5.178, -6.988, 12.064], [-6.676, -9.65, 12.068], [-4.813, -2.478, 12.146], [-3.862, -9.527, 12.54], [-7.572, -2.279, 12.673], [-7.741, -7.197, 12.655], [-3.534, -4.864, 12.669], [-3.763, -0.007, 12.671], [-11.756, -11.967, 14.117], [-5.744, -8.408, 14.124], [-5.719, -10.82, 14.128], [-3.688, -7.181, 14.148], [-5.737, -1.136, 14.161], [-9.758, -8.417, 14.179], [-9.668, -5.998, 14.197], [-1.612, -3.519, 14.233], [-9.76, -10.736, 14.218], [-5.641, -3.586, 14.254], [-7.638, -4.759, 14.249], [-7.79, -9.609, 14.239], [-3.601, -2.41, 14.264], [-1.707, -1.244, 14.259], [-5.686, -5.949, 14.292], [-3.739, -9.59, 15.663], [-3.636, -4.796, 15.731], [-3.705, 0.027, 15.727], [-7.715, -7.198, 15.722], [-7.67, -2.342, 15.738], [-9.016, -4.79, 16.301], [-5.015, -2.365, 16.295], [-1.028, 0.049, 16.26], [-9.078, -9.603, 16.32], [-5.035, -7.202, 16.252], [-2.34, -2.377, 16.816], [-6.394, 0.052, 16.76], [-6.394, -9.608, 16.75], [-10.399, -7.207, 16.768], [-6.358, -4.772, 16.805], [-8.368, -3.569, 18.348], [-4.365, -1.168, 18.331], [-4.377, -10.811, 18.296], [-8.388, -8.399, 18.332], [-4.358, -5.984, 18.315], [-8.38, -5.993, 18.334], [-4.351, -3.576, 18.335], [-8.375, -1.165, 18.338], [-8.385, -10.817, 18.344], [-4.376, -8.396, 18.288], [-2.349, -4.789, 18.344], [-6.366, -2.36, 18.342], [-2.361, 0.029, 18.328], [-10.409, -9.6, 18.325], [-6.369, -7.192, 18.293], [-2.343, -2.373, 19.882], [-6.37, 0.039, 19.861], [-6.376, -9.614, 19.833], [-10.394, -7.192, 19.88], [-6.368, -4.768, 19.854], [-7.719, -7.195, 20.347], [-3.702, -4.775, 20.384], [-7.701, -2.37, 20.41], [-3.694, 0.03, 20.4], [-3.709, -9.61, 20.356], [-9.074, -4.785, 20.958], [-5.028, -2.369, 20.941], [-1.016, 0.036, 20.934], [-9.08, -9.599, 20.948], [-5.031, -7.194, 20.842]]}, "structure_relaxed_in_r2scan": {"lattice_angstrom": [[-8.029, 0.0, 0.0], [-4.015, -12.044, 0.0], [-3.626, -3.192, 37.329]], "species": ["Cr", "Cr", "Cr", "Cr", "Cr", "Cr", "Cr", "Cr", "Cr", "Cr", "Cr", "Cr", "Cr", "Cr", "Cr", "Nb", "Nb", "Nb", "Nb", "Nb", "Cr", "Cr", "Cr", "Cr", "As", "Nb", "Cr", "Nb", "Nb", "Nb", "As", "As", "As", "As", "As", "Al", "Al", "Al", "Al", "Al", "Al", "As", "As", "As", "As", "As", "As", "Ga", "Ga", "Ga", "Ga", "Ga", "Ga", "As", "As", "As", "As", "As", "As", "Al", "Al", "Al", "Al", "Al", "Al", "As", "As", "As", "As", "As", "As", "Ga", "Ga", "Ga", "Ga", "Ga", "Ga", "As", "As", "As", "As", "As", "As", "Al", "Al", "Al", "Al", "Al", "Al", "As", "As", "As", "As", "As", "As", "Ga", "Ga", "Ga", "Ga", "Ga", "Ga", "As", "As", "As", "As", "As", "As", "Al", "Al", "Al", "Al", "Al", "Al", "As", "As", "As", "As", "As", "As", "Ga", "Ga", "Ga", "Ga", "Ga", "Ga", "Nb", "As", "As", "As", "As", "As", "As", "As", "Nb", "Nb", "Nb", "Nb", "Nb", "Cr", "Cr", "Cr", "Cr", "Cr", "Cr", "Cr", "Cr", "Cr", "Cr", "Cr", "Cr", "Cr", "Cr", "Cr", "Nb", "Nb", "Nb", "Nb", "Nb", "Cr", "Cr", "Cr", "Cr", "Cr", "Nb", "Nb", "Nb", "Nb", "Nb", "Cr", "Cr", "Cr", "Cr", "Cr", "Cr", "Cr", "Cr", "Cr", "Cr", "Cr", "Cr", "Cr", "Cr", "Cr", "Nb", "Nb", "Nb", "Nb", "Nb", "Cr", "Cr", "Cr", "Cr", "Cr", "Nb", "Nb", "Nb", "Nb", "Nb"], "cartesian_positions_angstrom": [[-3.463, -2.786, -14.917], [-3.463, -5.234, -14.922], [-1.403, -1.581, -14.877], [-9.43, -6.436, -14.884], [-7.422, -10.017, -14.882], [-3.411, -10.044, -14.877], [-3.428, -7.64, -14.869], [-3.423, -0.382, -14.865], [-5.438, -8.806, -14.864], [-9.452, -11.256, -14.856], [-7.445, -0.407, -14.847], [-7.443, -7.611, -14.855], [-5.529, -4.013, -14.846], [-7.453, -5.206, -14.814], [-7.453, -2.816, -14.811], [-1.514, -4.01, -13.564], [-5.408, -11.226, -13.33], [-9.418, -8.837, -13.333], [-5.427, -6.34, -13.291], [-5.427, -1.685, -13.291], [-2.853, -6.207, -12.83], [-2.854, -1.82, -12.819], [-6.837, -8.961, -12.775], [-10.855, -11.104, -12.769], [-4.162, -4.013, -12.641], [-4.111, -8.774, -12.433], [-6.728, -4.012, -12.414], [-8.128, -11.292, -12.432], [-8.127, -1.623, -12.384], [-8.128, -6.397, -12.387], [-8.888, -4.011, -11.107], [-10.119, -7.668, -11.031], [-2.09, -0.353, -11.027], [-6.081, -7.619, -10.968], [-6.079, -0.406, -10.965], [-10.196, -10.039, -10.253], [-6.177, -10.028, -10.254], [-6.124, -2.642, -10.05], [-6.124, -5.382, -10.052], [-9.926, -5.776, -9.56], [-1.896, -2.247, -9.559], [-4.137, -10.035, -8.717], [-8.152, -10.034, -8.72], [-4.103, -2.163, -8.531], [-4.104, -5.863, -8.532], [-7.877, -5.958, -8.316], [-7.876, -2.068, -8.314], [-4.058, -8.033, -7.238], [-4.059, 0.008, -7.24], [-8.028, -8.108, -7.123], [-4.013, -11.962, -7.122], [-4.027, -4.013, -6.98], [-8.022, -4.014, -6.887], [-10.077, -8.03, -5.734], [-2.032, -4.014, -5.587], [-6.011, -8.047, -5.701], [-5.999, -4.015, -5.564], [-10.026, -12.026, -5.701], [-6.063, -12.042, -5.734], [-10.037, -10.037, -4.256], [-2.007, -6.022, -4.256], [-6.022, -10.037, -4.256], [-6.022, -6.022, -4.256], [-6.022, -2.007, -4.256], [-2.007, -2.007, -4.256], [-8.029, -10.037, -2.844], [-8.029, -6.022, -2.844], [-4.015, -10.037, -2.844], [-4.015, -6.022, -2.844], [-4.015, -2.007, -2.844], [-8.029, -2.007, -2.844], [-8.029, -8.029, -1.422], [-8.029, -4.015, -1.422], [-4.015, -8.029, -1.422], [-4.015, -4.015, -1.422], [-8.029, -12.044, -1.422], [0.0, 0.0, -1.422], [-10.037, -8.029, 0.0], [-2.007, -4.015, 0.0], [-6.022, -8.029, 0.0], [-6.022, -4.015, 0.0], [-10.037, -12.044, 0.0], [-6.022, -12.044, 0.0], [-10.037, -10.037, 1.411], [-2.007, -6.022, 1.411], [-6.022, -10.037, 1.411], [-6.022, -6.022, 1.411], [-6.022, -2.007, 1.411], [-2.007, -2.007, 1.411], [-8.029, -10.037, 2.822], [-8.029, -6.022, 2.822], [-4.015, -10.037, 2.822], [-4.015, -6.022, 2.822], [-4.015, -2.007, 2.822], [-8.029, -2.007, 2.822], [-8.029, -8.029, 4.245], [-8.029, -4.015, 4.245], [-4.015, -8.029, 4.245], [-4.015, -4.015, 4.245], [-8.029, -12.044, 4.245], [0.0, 0.0, 4.245], [-10.038, -8.035, 5.661], [-2.011, -3.991, 5.667], [-6.021, -8.067, 5.658], [-6.013, -4.013, 5.682], [-10.031, -12.002, 5.661], [-6.039, -12.03, 5.699], [-10.017, -6.014, 7.038], [-6.004, -1.957, 7.053], [-5.99, -6.073, 7.054], [-2.077, -2.001, 7.106], [-10.032, -10.013, 7.118], [-6.084, -10.027, 7.146], [-8.04, -1.902, 8.458], [-8.014, -5.989, 8.43], [-3.962, -6.086, 8.483], [-4.065, -2.002, 8.567], [-8.079, -9.954, 8.625], [-4.028, -10.042, 8.56], [-7.444, -3.914, 9.638], [-4.607, -4.093, 9.82], [-7.878, 0.016, 10.02], [-3.865, -8.03, 10.007], [-7.984, -12.011, 10.07], [-7.965, -7.871, 10.076], [-6.294, -4.686, 11.882], [-10.224, -7.425, 11.94], [-10.304, -11.676, 11.959], [-1.312, -0.396, 11.983], [-8.952, -4.59, 12.02], [-5.164, -7.022, 12.035], [-6.659, -9.683, 12.056], [-4.799, -2.456, 12.152], [-3.834, -9.55, 12.612], [-7.55, -2.275, 12.703], [-7.723, -7.185, 12.698], [-3.522, -4.906, 12.687], [-3.771, -0.014, 12.724], [-11.731, -11.994, 14.101], [-5.722, -8.421, 14.131], [-5.674, -10.818, 14.139], [-3.671, -7.171, 14.135], [-5.742, -1.15, 14.214], [-9.755, -8.415, 14.134], [-9.678, -6.024, 14.192], [-1.592, -3.52, 14.2], [-9.746, -10.765, 14.192], [-5.63, -3.605, 14.243], [-7.656, -4.78, 14.237], [-7.745, -9.6, 14.234], [-3.594, -2.43, 14.255], [-1.691, -1.231, 14.23], [-5.672, -5.99, 14.3], [-3.721, -9.591, 15.679], [-3.623, -4.81, 15.732], [-3.69, 0.027, 15.717], [-7.71, -7.216, 15.721], [-7.67, -2.348, 15.75], [-9.008, -4.781, 16.27], [-4.996, -2.393, 16.269], [-1.025, 0.026, 16.252], [-9.074, -9.615, 16.263], [-5.029, -7.202, 16.26], [-2.33, -2.386, 16.799], [-6.385, 0.05, 16.745], [-6.386, -9.616, 16.755], [-10.371, -7.219, 16.744], [-6.357, -4.786, 16.794], [-8.365, -3.576, 18.338], [-4.367, -1.175, 18.32], [-4.366, -10.814, 18.301], [-8.387, -8.417, 18.336], [-4.352, -5.988, 18.311], [-8.379, -6.005, 18.334], [-4.347, -3.586, 18.318], [-8.38, -1.169, 18.332], [-8.38, -10.819, 18.327], [-4.374, -8.4, 18.287], [-2.342, -4.801, 18.326], [-6.366, -2.365, 18.328], [-2.362, 0.023, 18.319], [-10.398, -9.604, 18.31], [-6.382, -7.202, 18.308], [-2.347, -2.393, 19.9], [-6.371, 0.047, 19.872], [-6.37, -9.63, 19.86], [-10.401, -7.203, 19.893], [-6.371, -4.772, 19.872], [-7.704, -7.2, 20.393], [-3.713, -4.786, 20.39], [-7.711, -2.378, 20.403], [-3.691, 0.027, 20.394], [-3.72, -9.61, 20.374], [-9.073, -4.812, 20.94], [-5.04, -2.368, 20.91], [-1.022, 0.017, 20.913], [-9.074, -9.597, 20.934], [-5.056, -7.203, 20.824]]}}], "notes_on_the_results": {"notes": ["in cells 1 and 2 the two interfaces together are rich in the semiconductor's anions, as the search could choose among a face's endings and add atoms; a real contact with fewer to draw on could have another barrier", "the search could add or remove atoms at the chemical potentials given, as if from a reservoir, and the interface energy includes what that gained; had the two crystals been their only source, with pure elements left over or the alloy's proportions shifted, the same cells would give 1.10 J/m², or less if those elements reacted in turn", "along (001) this ordered alloy is a stack of pure planes, and the search tried only three of each face's four endings, so which parent compound's layer meets the contact, and a surplus of up to a plane, may come from that limit or from only a slight preference"]}, "run_times": ["structure search with the learned potential PET-MAD, 2 runs (198 to 205 atoms): 1,170 to 1,305 s each on 16 vCPUs (AMD EPYC).", "r²SCAN relaxation in our DFT code, 2 runs (198 to 205 atoms): 199 to 538 s each on 60 vCPUs (AMD EPYC, Intel Xeon).", "r²SCAN single point in our DFT code (205 atoms): 643 s on 60 vCPUs (Intel Xeon).", "r²SCAN single point in our DFT code (198 atoms): 149 s on 60 vCPUs (Intel Xeon)."]}